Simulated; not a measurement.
{"formula": "CuMnO2F2", "space_group": "Cmmm", "property": "magnetic moments under pressure", "method": {"name": "r²SCAN+U+rVV10 (U = 1.7 eV on Mn), from cells of slightly less and more volume with the shape and atoms relaxed, at 0 K", "program": "dft", "known_error": "In our tests of r²SCAN on three strongly magnetic metals, the net moment's fall with pressure was within 12% of the measured one in two of them, but three times too small in YFe₂, and in 29 crystals whose d ln m/d ln V was 1 or more, another meta-GGA found no magnetic order in half, and typically differed by a factor of two in the rest."}, "notes": ["Its molecules, chains or layers are only weakly bound to one another, so the modulus, and any slope per GPa, is rough.", "The remaining notes are on the crystal's structure and ground state.", "r²SCAN binds monovalent Cu in oxides too weakly against divalent Cu and the metal, by about 0.1 eV for each Cu atom in our test against measurement. So it makes Cu₂O unstable against CuO and Cu, though the real one is stable.", "r²SCAN+U+rVV10 can choose the wrong magnetic order, or give one to a crystal that really has none."], "caution": "Some of these results are doubtful; see the notes after them.", "values": {"log_moment_slope_with_log_volume": 0.09, "hydrostatic_bulk_modulus_GPa": 63.0}, "structure": {"cell": {"a": 6.028, "b": 7.577, "c": 2.925}, "sites": [["Cu", "2a", 0, 0, 0], ["Mn", "2c", 0.5, 0, 0.5], ["O", "4h", 0.1918, 0, 0.5], ["F", "4i", 0, 0.3305, 0]], "relaxed_in": "r²SCAN+U+rVV10 (U = 1.7 eV on Mn)", "starting_structure": "a calculated one, made by putting other elements into a structure from the Materials Project or the Crystallography Open Database and relaxing it with the learned potential PET-OMat"}, "ground_state": {"method": "r²SCAN+U+rVV10", "program": "dft", "energy_above_hull_meV_per_atom": 111, "magnetic_order": "antiferromagnetic", "kind_of_order_is_decided_in_this_method": false}, "notes_on_the_results": {"notes": ["With 2% less and more volume (steps of 0.02 in ln V), and the shape and atoms relaxed, in the same magnetic order, the pressure changes by +1.42 and −1.10 GPa, which is a bulk modulus of 63.0 GPa. Each 1% of volume changes a by 0.11%, b by 0.83% and c by 0.06%.", "The integral of the spin density's size, which is 0.71 μB per atom, changes by −0.18% when squeezed and by +0.19% when stretched, so d ln m/d ln V is 0.09.", "Its elastic constants didn't settle whether the structure is mechanically stable, and these results are for it with its symmetry kept.", "The remaining notes are on the crystal's structure and ground state.", "The magnetic order is undecided, since the lowest states are too close to rank with confidence.", "The crystal comes out as a metal with its U, which suits insulators: a U favours moments, and an order of charges or orbitals that would open a gap can be missed."]}, "run_times": {"this_property": ["r²SCAN+U+rVV10 relaxation in a fixed cell, 6 runs (12 atoms, 650 k-points, spin-polarised): from 16 s (3 steps) to 28 s (4 steps) on 16 vCPUs (AMD EPYC), summing to 2.4 min."]}}